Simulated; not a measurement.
{"formula": "SrFe2In3", "space_group": "Cmcm", "property": "Bader charges", "method": {"name": "r²SCAN, with Bader's analysis of the density", "program": "our DFT code", "known_error": "In our tests on over 100 crystals, our DFT code's and VASP's mean charges of an element differed by 0.01 e in the median, and by about 0.3 e at most, in perchlorates, where our DFT code's match a calculation with all the electrons."}, "notes": ["Sites are numbered by element in the order of the structure's list, and are given only where an element's atoms differ by 0.05 e or more.", "A Bader charge is not an oxidation state: in a salt it's usually smaller, and in an alloy it also counts how the atoms share the space.", "Our own script averages the atoms' charges, and gives any maximum of the density on a bond between two like atoms of a non-metal or metalloid to those atoms.", "Electrons between the atoms, as in an electride, count as an atom's unless the density has a maximum there.", "The remaining notes are on the crystal's structure and ground state.", "r²SCAN puts the magnetic metals Cr, Fe and Co too low in energy beside many of their compounds, so one that has been made can seem unstable, most of all where that element is among its competing phases.", "r²SCAN can give a metal moments that are too large, or that the real one lacks, and can choose the wrong order."], "structure": {"cell": {"a": 11.148, "b": 8.974, "c": 5.475}, "sites": [["Sr", "4c", 0, 0.1693, 0.25], ["Fe", "8e", 0.291, 0, 0], ["In", "4c", 0, 0.5588, 0.25], ["In", "8g", 0.1942, 0.776, 0.25]], "relaxed_in": "r²SCAN", "starting_structure": "a guess, made by putting other elements into a known structure and scaling its cell"}, "values": {"mean_charges_e": {"Sr": 1.36, "Fe": -0.06, "In": -0.41}, "charges_of_unlike_sites_e": {"In1": -0.29, "In2": -0.48}, "mean_basin_volumes_Å3": {"Sr": 22.0, "Fe": 17.4, "In": 26.7}}, "ground_state": {"method": "r²SCAN", "program": "our DFT code", "energy_above_hull_meV_per_atom": 249, "magnetic_order": "antiferromagnetic"}, "run_times": {"this_property": ["Our DFT code, r²SCAN single point with Bader charges (12 atoms, 336 k-points, spin-polarised): 59 s on 16 vCPUs (Intel Xeon)."]}}